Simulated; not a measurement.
{"formula": "Sc2Cr4Al3C3", "space_group": "C2/c", "property": "plasma frequency and Fermi velocity", "method": {"name": "r²SCAN", "program": "The DFT code and BoltzTraP2 26.3.1", "known_error": "In our tests on 28 metals, its plasma frequencies missed the measured ones by 13% in the median and were mostly too high, most of all in the magnets Fe and FeSn, at 1.7 and 2.6 times the measured."}, "notes": ["BoltzTraP2 interpolated the bands from 1469 irreducible k-points. The sums over the Fermi surface are at 300 K, without spin–orbit coupling. The plasma frequency is Drude's, unscreened. All electrons are taken to have one mean free path λ, which isn't calculated. Correlations that make electrons heavier are left out.", "These are the figures of the magnetic order that is given, and can change much with that order.", "The remaining notes are on the crystal's structure and ground state.", "r²SCAN can give a metal moments that are too large, or that the real one lacks, and can choose the wrong order."], "structure": {"cell": {"a": 9.067, "b": 5.243, "c": 13.227, "beta": 103.43}, "sites": [["Sc", "8f", 0.0422, 0.0799, 0.889], ["Cr", "8f", 0.1083, 0.4057, 0.0749], ["Cr", "8f", 0.2306, 0.4213, 0.4251], ["Al", "4e", 0, 0.4258, 0.25], ["Al", "8f", 0.2456, 0.1605, 0.2508], ["C", "4c", 0.25, 0.25, 0], ["C", "8f", 0.087, 0.2614, 0.4998]], "relaxed_in": "r²SCAN", "starting_structure": "a calculated one from the Open Quantum Materials Database"}, "values": {"plasma_frequency_eV": 1.42, "rms_fermi_velocity_1e5_m_per_s": 1.84, "resistivity_times_mean_free_path_1e-16_ohm_m2": 49.8, "lowest_plasma_frequency_eV": 1.21, "highest_plasma_frequency_eV": 1.54, "resistivity_times_mean_free_path_along_best_axis_1e-16_ohm_m2": 42.8, "resistivity_times_mean_free_path_along_worst_axis_1e-16_ohm_m2": 60.8}, "ground_state": {"method": "r²SCAN", "program": "dft", "energy_above_hull_meV_per_atom": 0, "magnetic_order": "antiferromagnetic"}, "notes_on_the_results": {"notes": ["The plasma frequency is 1.54 eV along b, 1.47 at 3° from a and 1.21 at 3° from the normal to the ab plane, with a root mean square of 1.42. On their own k-mesh, these sums have 0.29 states per eV and atom at the Fermi level.", "The resistivity times λ is 42.8 × 10⁻¹⁶ Ω m² along b, 49.0 normal to the bc plane and 60.8 along c, with a harmonic mean of 49.8."]}, "run_times": {"this_property": ["r²SCAN single point with band energies, 10 runs (24 atoms, 297 k-points, spin-polarised): from 73 s (bands at 70 k-points) to 4.8 min (bands at 489 k-points) on 16 vCPUs (AMD EPYC), summing to 28 min.", "BoltzTraP2, band interpolation and Boltzmann transport, 4 runs (24 atoms, 16 bands): from 4 s (70 irreducible k-points) to 10 s (1,469 irreducible k-points) on 4 vCPUs (AMD EPYC), summing to 24 s.", "Together these used 7.6 vCPU-hours."]}}